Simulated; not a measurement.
{"material": "Pb on H-terminated diamond(110)", "family": "contacts to diamond", "design": {"semiconductor": "diamond", "face": "(110)", "contact": "Pb", "termination": "H"}, "name": "Pb on H-terminated diamond(110)", "semiconductor": "diamond", "semiconductor_face": "(110)", "contact": "Pb", "contact_structure": "fcc", "contact_space_group": "Fm-3m", "spin": "none, so any magnetic order is left out", "terminating_element": "H", "segregated_element": null, "method": "Periodic cells of alternating semiconductor and contact, each with two interfaces and its own orientation of the contact, which takes the strain. The learned potential PET-MAD chose each cell's endings and arrangement. Our DFT code then relaxed all but the semiconductor's middle in r²SCAN (PAW, 480 eV). A barrier joins r²SCAN's Fermi level to the bulk's HSE06 band edges through the electrostatic potential in that middle, with spin–orbit coupling in the valence edge. It and the interface energy are means of the cell's two interfaces. The interface energy is against the bulk semiconductor and the strained contact, whose strain energy is the learned potential's, at the chemical potentials given, which are in the middle of any range that is left free, and against the pure element for any added atoms. That with no reservoir has each cell at the potentials that favour it least, of those that the two crystals allow. A relaxation has settled once its forces are under 0.12 eV/Å and the next step promises under 0.03 eV, or once they are under 0.35 eV/Å and two steps have gained under 0.03 eV.", "check_against_measurements": {"summary": "This method failed its comparison with measurements on such contacts. Against published hole barriers of 38 contacts on bare or terminated diamond, it was 0.62 eV off (root mean square), and 0.31 eV too high on average. The difference between two contacts or terminations was 0.66 eV off, which ties with the 0.67 eV of predicting none. Compounds and interface energies are unchecked. That comparison came before terminated faces were made to keep their order, and a rerun of most of those cases was no better. The calculated gap is 5.30 eV, against a measured 5.47 (as quoted by Baumann and Nemanich, Journal of Applied Physics 83, 2072, 1998). So these values are this method's, and aren't known to be a real contact's.", "properties": {}}, "notes": ["the interface energy includes the added atoms' binding, against their own gas or crystal, so it can be negative", "every interface is clean and at 0 K; the search lets the outer 3 to 4 Å of each crystal mix, which for a reactive metal can take up most or all of the contact, as that may be only 11 Å thick", "the search is short and can miss the lowest arrangement, and the barriers have no image lowering or band bending", "the k-mesh is shifted to leave out the zone's centre, so states at a band's very edge aren't sampled; a negative barrier means that the Fermi level lies in the band, and its size is rough", "VASP supplied the band edges' small steps from the k-mesh to the true extrema, and the spin–orbit shift", "each face has one terminating atom for each of its outer atoms, and the search favoured arrangements that keep that layer on it under the contact"], "caution": "Some of these results are doubtful; see the notes after them.", "electron_barrier_eV": 4.9, "hole_barrier_eV": 0.4, "hse06_band_gap_eV": 5.3, "interface_energy_J_per_m2": -0.53, "interface_energy_with_no_reservoir_J_per_m2": -0.53, "values_are": "means over the cells", "cells_without_a_result": 0, "barrier_standard_error_eV": 0.08, "barrier_standard_error_is": "from the 0.14 eV by which such a contact's cells usually scatter", "chemical_potentials_against_the_elements_eV": {"C": 0.0, "Pb": 0.0}, "cells": [{"contact_face": "(100)", "contact_strains_percent": [0.8, -5.0], "area_angstrom2": 35.9, "formula": "C112H16Pb18", "electron_barrier_eV": 4.88, "hole_barrier_eV": 0.42, "interface_energy_J_per_m2": -0.59, "rough_electron_barriers_at_the_semiconductors_upper_and_lower_faces_from_the_field_in_its_middle_eV": [4.8, 4.96], "k_mesh": [6, 4, 1], "largest_force_eV_per_angstrom": 0.108, "relaxation_settled": true, "thickest_mixed_layer_angstrom": 0.0, "contact_atoms": 18, "contact_atoms_over_3.6_angstrom_from_the_semiconductors": 18, "structure_from_the_learned_potential": {"lattice_angstrom": [[-5.035, 0.0, 0.0], [-2.518, -7.121, 0.0], [-2.462, 1.249, 38.019]], "species": ["Pb", "Pb", "Pb", "Pb", "Pb", "Pb", "H", "H", "H", "H", "H", "H", "H", "H", "C", "C", "C", "C", "C", "C", "C", "C", "C", "C", "C", "C", "C", "C", "C", "C", "C", "C", "C", "C", "C", "C", "C", "C", "C", "C", "C", "C", "C", "C", "C", "C", "C", "C", "C", "C", "C", "C", "C", "C", "C", "C", "C", "C", "C", "C", "C", "C", "C", "C", "C", "C", "C", "C", "C", "C", "C", "C", "C", "C", "C", "C", "C", "C", "C", "C", "C", "C", "C", "C", "C", "C", "C", "C", "C", "C", "C", "C", "C", "C", "C", "C", "C", "C", "C", "C", "C", "C", "C", "C", "C", "C", "C", "C", "C", "C", "C", "C", "C", "C", "C", "C", "C", "C", "C", "C", "C", "C", "C", "C", "C", "C", "H", "H", "H", "H", "H", "H", "H", "H", "Pb", "Pb", "Pb", "Pb", "Pb", "Pb", "Pb", "Pb", "Pb", "Pb", "Pb", "Pb"], "cartesian_positions_angstrom": [[-7.27, -6.514, -13.702], [-4.75, -4.139, -13.709], [-2.236, -1.763, -13.706], [-4.781, -1.793, -11.309], [-2.26, 0.592, -11.313], [-2.255, -4.157, -11.3], [-3.777, -2.362, -7.812], [-5.044, -3.872, -7.808], [-3.756, -5.913, -7.815], [-2.5, -0.325, -7.824], [-1.243, -2.371, -7.806], [-5.038, -0.323, -7.813], [-2.506, -3.873, -7.807], [-6.284, -5.913, -7.814], [-3.781, -1.766, -6.896], [-2.506, -4.469, -6.892], [-5.032, -4.468, -6.889], [-2.516, -0.91, -6.902], [-5.039, -0.91, -6.892], [-3.766, -5.32, -6.896], [-1.256, -1.767, -6.894], [-6.289, -5.322, -6.895], [-2.515, -3.561, -5.665], [-5.034, -3.562, -5.659], [-3.776, -2.674, -5.664], [-1.255, -2.675, -5.662], [-2.517, -7.12, -5.664], [-6.292, -6.23, -5.665], [-3.774, -6.23, -5.666], [-5.032, -7.122, -5.67], [-5.034, -4.452, -4.403], [-2.518, -4.448, -4.404], [-1.256, -1.784, -4.405], [-3.775, -5.344, -4.407], [-3.777, -1.782, -4.406], [-6.294, -5.342, -4.404], [-5.037, -0.891, -4.406], [-2.514, -0.89, -4.41], [-5.036, -3.561, -3.147], [-6.294, -6.231, -3.147], [-2.518, -3.561, -3.147], [-3.777, -6.231, -3.147], [-2.518, 0.0, -3.147], [-3.777, -2.67, -3.147], [0.0, 0.0, -3.147], [-1.259, -2.67, -3.147], [-3.777, -1.78, -1.888], [-5.036, -4.451, -1.888], [-1.259, -1.78, -1.888], [-2.518, -4.451, -1.888], [-3.777, -5.341, -1.888], [-2.518, -0.89, -1.888], [-6.294, -5.341, -1.888], [-5.036, -0.89, -1.888], [-2.518, 0.0, -0.629], [-3.777, -2.67, -0.629], [0.0, 0.0, -0.629], [-1.259, -2.67, -0.629], [-2.518, -3.561, -0.629], [-3.777, -6.231, -0.629], [-5.036, -3.561, -0.629], [-6.294, -6.231, -0.629], [-3.777, -5.341, 0.629], [-2.518, -0.89, 0.629], [-6.294, -5.341, 0.629], [-5.036, -0.89, 0.629], [-1.259, -1.78, 0.629], [-2.518, -4.451, 0.629], [-3.777, -1.78, 0.629], [-5.036, -4.451, 0.629], [-2.518, -3.561, 1.888], [-3.777, -6.231, 1.888], [-5.036, -3.561, 1.888], [-6.294, -6.231, 1.888], [0.0, 0.0, 1.888], [-1.259, -2.67, 1.888], [-2.518, 0.0, 1.888], [-3.777, -2.67, 1.888], [-1.259, -1.78, 3.147], [-2.518, -4.451, 3.147], [-3.777, -1.78, 3.147], [-5.036, -4.451, 3.147], [-6.294, -5.341, 3.147], [-5.036, -0.89, 3.147], [-3.777, -5.341, 3.147], [-2.518, -0.89, 3.147], [-3.775, -2.672, 4.402], [-5.037, -7.12, 4.406], [-3.776, -6.228, 4.405], [-5.035, -3.556, 4.4], [-6.298, -6.228, 4.404], [-2.52, -7.121, 4.402], [-2.516, -3.558, 4.403], [-1.259, -2.671, 4.401], [-3.776, -1.782, 5.657], [-6.299, -5.34, 5.66], [-2.515, -0.891, 5.66], [-5.035, -0.888, 5.657], [-3.78, -5.342, 5.662], [-1.257, -1.783, 5.656], [-5.038, -4.448, 5.656], [-2.522, -4.447, 5.659], [-3.778, -2.668, 6.916], [-5.037, 0.0, 6.915], [-6.298, -6.228, 6.916], [-1.261, -2.664, 6.916], [-2.522, -0.0, 6.916], [-3.78, -6.231, 6.916], [-2.518, -3.559, 6.918], [-5.039, -3.56, 6.916], [-2.517, -4.455, 8.176], [-2.524, -0.889, 8.177], [-5.038, -0.89, 8.175], [-5.035, -4.453, 8.179], [-3.78, -1.775, 8.176], [-1.265, -1.773, 8.174], [-3.777, -5.34, 8.177], [-6.293, -5.338, 8.175], [-5.03, -3.538, 9.406], [-2.517, -3.54, 9.406], [-3.784, -6.248, 9.409], [-6.299, -6.248, 9.405], [-5.042, -7.104, 9.408], [-2.524, -7.101, 9.406], [-1.257, -2.685, 9.405], [-3.772, -2.684, 9.405], [-5.043, -0.57, 10.326], [-3.788, -5.648, 10.322], [-2.525, -4.136, 10.322], [-6.3, -5.648, 10.319], [-1.255, -2.096, 10.326], [-5.035, -4.144, 10.316], [-2.523, -0.582, 10.322], [-3.759, -2.085, 10.319], [-4.694, -0.552, 13.868], [-2.183, -2.914, 13.869], [-4.703, -5.3, 13.873], [-2.181, -5.297, 16.253], [-4.698, -2.924, 16.255], [-2.179, -0.55, 16.257], [-2.197, -2.916, 19.048], [-4.715, -0.542, 19.046], [-4.716, -5.289, 19.048], [-4.722, -2.918, 21.523], [-2.204, -0.543, 21.522], [-2.205, -5.293, 21.523]]}, "structure_relaxed_in_r2scan": {"lattice_angstrom": [[-5.035, 0.0, 0.0], [-2.518, -7.121, 0.0], [-2.465, 1.233, 37.711]], "species": ["Pb", "Pb", "Pb", "Pb", "Pb", "Pb", "H", "H", "H", "H", "H", "H", "H", "H", "C", "C", "C", "C", "C", "C", "C", "C", "C", "C", "C", "C", "C", "C", "C", "C", "C", "C", "C", "C", "C", "C", "C", "C", "C", "C", "C", "C", "C", "C", "C", "C", "C", "C", "C", "C", "C", "C", "C", "C", "C", "C", "C", "C", "C", "C", "C", "C", "C", "C", "C", "C", "C", "C", "C", "C", "C", "C", "C", "C", "C", "C", "C", "C", "C", "C", "C", "C", "C", "C", "C", "C", "C", "C", "C", "C", "C", "C", "C", "C", "C", "C", "C", "C", "C", "C", "C", "C", "C", "C", "C", "C", "C", "C", "C", "C", "C", "C", "C", "C", "C", "C", "C", "C", "C", "C", "C", "C", "C", "C", "C", "C", "H", "H", "H", "H", "H", "H", "H", "H", "Pb", "Pb", "Pb", "Pb", "Pb", "Pb", "Pb", "Pb", "Pb", "Pb", "Pb", "Pb"], "cartesian_positions_angstrom": [[-7.282, -6.522, -13.561], [-4.763, -4.149, -13.564], [-2.248, -1.774, -13.563], [-4.771, -1.78, -11.2], [-2.249, 0.6, -11.207], [-2.247, -4.146, -11.2], [-3.777, -2.353, -7.816], [-5.034, -3.878, -7.821], [-3.774, -5.918, -7.815], [-2.515, -0.312, -7.814], [-1.259, -2.355, -7.818], [-5.035, -0.314, -7.812], [-2.518, -3.875, -7.814], [-6.292, -5.917, -7.814], [-3.777, -1.761, -6.898], [-2.518, -4.468, -6.897], [-5.035, -4.468, -6.902], [-2.517, -0.908, -6.898], [-5.037, -0.911, -6.898], [-3.775, -5.322, -6.899], [-1.26, -1.763, -6.9], [-6.294, -5.321, -6.898], [-2.517, -3.556, -5.666], [-5.036, -3.557, -5.669], [-3.778, -2.674, -5.668], [-1.258, -2.672, -5.668], [-2.518, -7.118, -5.669], [-6.296, -6.234, -5.669], [-3.777, -6.235, -5.669], [-5.036, -7.116, -5.668], [-5.037, -4.45, -4.408], [-2.52, -4.452, -4.406], [-1.258, -1.78, -4.406], [-3.778, -5.343, -4.407], [-3.776, -1.78, -4.407], [-6.295, -5.342, -4.406], [-5.035, -0.889, -4.406], [-2.518, -0.888, -4.406], [-5.036, -3.561, -3.147], [-6.294, -6.231, -3.147], [-2.518, -3.561, -3.147], [-3.777, -6.231, -3.147], [-2.518, 0.0, -3.147], [-3.777, -2.67, -3.147], [0.0, 0.0, -3.147], [-1.259, -2.67, -3.147], [-3.777, -1.78, -1.888], [-5.036, -4.451, -1.888], [-1.259, -1.78, -1.888], [-2.518, -4.451, -1.888], [-3.777, -5.341, -1.888], [-2.518, -0.89, -1.888], [-6.294, -5.341, -1.888], [-5.036, -0.89, -1.888], [-2.518, 0.0, -0.629], [-3.777, -2.67, -0.629], [0.0, 0.0, -0.629], [-1.259, -2.67, -0.629], [-2.518, -3.561, -0.629], [-3.777, -6.231, -0.629], [-5.036, -3.561, -0.629], [-6.294, -6.231, -0.629], [-3.777, -5.341, 0.629], [-2.518, -0.89, 0.629], [-6.294, -5.341, 0.629], [-5.036, -0.89, 0.629], [-1.259, -1.78, 0.629], [-2.518, -4.451, 0.629], [-3.777, -1.78, 0.629], [-5.036, -4.451, 0.629], [-2.518, -3.561, 1.888], [-3.777, -6.231, 1.888], [-5.036, -3.561, 1.888], [-6.294, -6.231, 1.888], [0.0, 0.0, 1.888], [-1.259, -2.67, 1.888], [-2.518, 0.0, 1.888], [-3.777, -2.67, 1.888], [-1.259, -1.78, 3.147], [-2.518, -4.451, 3.147], [-3.777, -1.78, 3.147], [-5.036, -4.451, 3.147], [-6.294, -5.341, 3.147], [-5.036, -0.89, 3.147], [-3.777, -5.341, 3.147], [-2.518, -0.89, 3.147], [-3.778, -2.67, 4.408], [-5.034, -7.122, 4.407], [-3.777, -6.23, 4.408], [-5.035, -3.56, 4.407], [-6.295, -6.231, 4.408], [-2.517, -7.122, 4.407], [-2.517, -3.56, 4.406], [-1.259, -2.669, 4.409], [-3.777, -1.779, 5.666], [-6.294, -5.339, 5.665], [-2.52, -0.89, 5.666], [-5.037, -0.89, 5.667], [-3.776, -5.339, 5.667], [-1.26, -1.779, 5.668], [-5.036, -4.45, 5.666], [-2.518, -4.45, 5.665], [-3.775, -2.67, 6.924], [-5.038, -0.0, 6.924], [-6.298, -6.229, 6.923], [-1.258, -2.671, 6.924], [-2.522, -0.001, 6.924], [-3.781, -6.232, 6.923], [-2.516, -3.561, 6.924], [-5.033, -3.56, 6.924], [-2.519, -4.454, 8.186], [-2.518, -0.895, 8.185], [-5.035, -0.895, 8.185], [-5.035, -4.454, 8.186], [-3.776, -1.779, 8.188], [-1.258, -1.778, 8.186], [-3.777, -5.338, 8.185], [-6.295, -5.336, 8.185], [-5.034, -3.544, 9.418], [-2.516, -3.543, 9.418], [-3.779, -6.251, 9.415], [-6.297, -6.249, 9.416], [-5.038, -7.104, 9.416], [-2.519, -7.104, 9.416], [-1.257, -2.689, 9.417], [-3.775, -2.689, 9.42], [-5.036, -0.578, 10.332], [-3.78, -5.659, 10.333], [-2.519, -4.138, 10.334], [-6.297, -5.657, 10.334], [-1.256, -2.095, 10.334], [-5.033, -4.139, 10.335], [-2.52, -0.577, 10.333], [-3.774, -2.094, 10.336], [-4.714, -0.547, 13.824], [-2.191, -2.912, 13.822], [-4.711, -5.291, 13.829], [-2.176, -5.298, 16.19], [-4.693, -2.924, 16.192], [-2.178, -0.55, 16.193], [-2.196, -2.913, 18.944], [-4.714, -0.541, 18.944], [-4.714, -5.288, 18.947], [-4.711, -2.917, 21.421], [-2.193, -0.545, 21.421], [-2.193, -5.292, 21.418]]}}, {"contact_face": "(110)", "contact_strains_percent": [0.8, 0.8], "area_angstrom2": 53.8, "formula": "C192H24Pb24", "electron_barrier_eV": 4.86, "hole_barrier_eV": 0.43, "interface_energy_J_per_m2": -0.53, "k_mesh": [4, 4, 1], "largest_force_eV_per_angstrom": 0.207, "relaxation_settled": true, "thickest_mixed_layer_angstrom": 0.0, "contact_atoms": 24, "contact_atoms_over_3.6_angstrom_from_the_semiconductors": 24, "structure_from_the_learned_potential": {"lattice_angstrom": [[5.035, 3.561, 0.0], [-5.035, 7.121, 0.0], [2.372, 1.568, 39.411]], "species": ["Pb", "Pb", "Pb", "Pb", "Pb", "Pb", "H", "H", "H", "H", "H", "H", "H", "H", "H", "H", "H", "H", "C", "C", "C", "C", "C", "C", "C", "C", "C", "C", "C", "C", "C", "C", "C", "C", "C", "C", "C", "C", "C", "C", "C", "C", "C", "C", "C", "C", "C", "C", "C", "C", "C", "C", "C", "C", "C", "C", "C", "C", "C", "C", "C", "C", "C", "C", "C", "C", "C", "C", "C", "C", "C", "C", "C", "C", "C", "C", "C", "C", "C", "C", "C", "C", "C", "C", "C", "C", "C", "C", "C", "C", "C", "C", "C", "C", "C", "C", "C", "C", "C", "C", "C", "C", "C", "C", "C", "C", "C", "C", "C", "C", "C", "C", "C", "C", "C", "C", "C", "C", "C", "C", "C", "C", "C", "C", "C", "C", "C", "C", "C", "C", "C", "C", "C", "C", "C", "C", "C", "C", "C", "C", "C", "C", "C", "C", "C", "C", "C", "C", "C", "C", "C", "C", "C", "C", "C", "C", "C", "C", "C", "C", "C", "C", "C", "C", "C", "C", "C", "C", "C", "C", "C", "C", "C", "C", "C", "C", "C", "C", "C", "C", "C", "C", "C", "C", "C", "C", "C", "C", "C", "C", "C", "C", "C", "C", "C", "C", "C", "C", "C", "C", "C", "C", "C", "C", "C", "C", "C", "C", "C", "C", "H", "H", "H", "H", "H", "H", "H", "H", "H", "H", "H", "H", "Pb", "Pb", "Pb", "Pb", "Pb", "Pb", "Pb", "Pb", "Pb", "Pb", "Pb", "Pb", "Pb", "Pb", "Pb", "Pb", "Pb", "Pb"], "cartesian_positions_angstrom": [[-1.537, 8.941, -15.212], [1.821, 7.753, -15.209], [0.141, 3.006, -15.21], [-0.698, 5.974, -13.852], [2.661, 4.781, -13.857], [-4.049, 7.153, -13.857], [1.268, 4.762, -10.326], [3.786, 4.763, -10.323], [0.008, 3.25, -10.324], [2.528, 6.808, -10.317], [-1.248, 8.32, -10.326], [-2.508, 6.809, -10.321], [1.264, 1.194, -10.321], [2.528, 3.25, -10.325], [1.27, 8.325, -10.325], [0.009, 6.81, -10.321], [0.014, 10.37, -10.32], [-1.24, 4.77, -10.321], [1.268, 5.357, -9.409], [-1.25, 1.798, -9.408], [2.526, 6.21, -9.403], [0.008, 2.653, -9.411], [-3.769, 5.358, -9.408], [2.526, 2.652, -9.411], [-1.249, 8.919, -9.412], [-2.508, 6.21, -9.406], [0.012, 6.214, -9.407], [1.266, 1.796, -9.409], [-1.246, 5.363, -9.404], [0.01, 9.773, -9.406], [3.783, 4.447, -8.179], [0.006, 7.126, -8.179], [2.525, 3.563, -8.181], [1.268, 8.007, -8.18], [1.267, 4.446, -8.181], [-1.252, 4.448, -8.178], [-5.028, 7.126, -8.18], [0.006, 3.563, -8.18], [-2.51, 3.563, -8.177], [-1.254, 8.01, -8.18], [-2.51, 7.123, -8.179], [-3.767, 8.007, -8.179], [-3.77, 5.339, -6.922], [3.784, 5.339, -6.921], [0.008, 6.232, -6.921], [0.006, 2.67, -6.921], [2.525, 2.668, -6.924], [1.264, 1.779, -6.92], [0.008, 9.793, -6.922], [2.523, 6.228, -6.92], [-1.253, 5.343, -6.921], [-2.512, 6.231, -6.921], [1.263, 5.336, -6.922], [-1.25, 8.902, -6.92], [-3.771, 8.008, -5.662], [1.265, 8.009, -5.662], [0.005, 7.122, -5.663], [3.78, 4.449, -5.664], [0.003, 3.56, -5.662], [2.522, 3.558, -5.663], [-2.512, 7.12, -5.664], [0.004, -0.0, -5.662], [-1.256, 4.45, -5.664], [-2.513, 3.558, -5.661], [-1.254, 8.012, -5.662], [1.263, 4.447, -5.663], [-2.516, 6.231, -4.404], [0.001, 6.231, -4.406], [0.002, 9.79, -4.404], [-3.775, 5.34, -4.405], [-1.257, 1.779, -4.405], [0.002, 2.669, -4.404], [-1.257, 8.902, -4.402], [2.52, 6.23, -4.403], [2.519, 2.668, -4.404], [-1.258, 5.34, -4.403], [1.26, 1.779, -4.406], [1.262, 5.34, -4.406], [-2.518, 7.121, -3.147], [1.259, 8.011, -3.147], [2.518, 3.561, -3.147], [-3.777, 8.011, -3.147], [0.0, 3.561, -3.147], [3.777, 4.451, -3.147], [0.0, 7.121, -3.147], [-1.259, 4.451, -3.147], [0.0, 0.0, -3.147], [-1.259, 8.011, -3.147], [-2.518, 3.561, -3.147], [1.259, 4.451, -3.147], [-1.259, 8.902, -1.888], [-2.518, 6.231, -1.888], [3.777, 5.341, -1.888], [2.518, 2.67, -1.888], [1.259, 5.341, -1.888], [0.0, 2.67, -1.888], [-3.777, 5.341, -1.888], [0.0, 6.231, -1.888], [1.259, 1.78, -1.888], [0.0, 9.792, -1.888], [-1.259, 5.341, -1.888], [2.518, 6.231, -1.888], [0.0, 0.0, -0.629], [-1.259, 8.011, -0.629], [0.0, 3.561, -0.629], [3.777, 4.451, -0.629], [-2.518, 3.561, -0.629], [1.259, 4.451, -0.629], [-2.518, 7.121, -0.629], [1.259, 8.011, -0.629], [2.518, 3.561, -0.629], [1.259, 0.89, -0.629], [0.0, 7.121, -0.629], [-1.259, 4.451, -0.629], [1.259, 1.78, 0.629], [0.0, 9.792, 0.629], [1.259, 5.341, 0.629], [0.0, 2.67, 0.629], [-1.259, 5.341, 0.629], [2.518, 6.231, 0.629], [-1.259, 8.902, 0.629], [-2.518, 6.231, 0.629], [-1.259, 1.78, 0.629], [2.518, 2.67, 0.629], [-3.777, 5.341, 0.629], [0.0, 6.231, 0.629], [2.518, 3.561, 1.888], [1.259, 0.89, 1.888], [-2.518, 3.561, 1.888], [1.259, 4.451, 1.888], [0.0, 7.121, 1.888], [-1.259, 4.451, 1.888], [0.0, 0.0, 1.888], [-1.259, 8.011, 1.888], [0.0, 3.561, 1.888], [3.777, 4.451, 1.888], [-2.518, 7.121, 1.888], [1.259, 8.011, 1.888], [-1.259, 1.78, 3.147], [2.518, 2.67, 3.147], [-1.259, 5.341, 3.147], [2.518, 6.231, 3.147], [-3.777, 5.341, 3.147], [0.0, 6.231, 3.147], [1.259, 1.78, 3.147], [0.0, 9.792, 3.147], [1.259, 5.341, 3.147], [0.0, 2.67, 3.147], [-1.259, 8.902, 3.147], [-2.518, 6.231, 3.147], [-0.004, 0.0, 4.405], [-0.002, 3.563, 4.404], [-0.002, 7.123, 4.405], [1.258, 4.452, 4.405], [-3.781, 8.012, 4.403], [1.258, 8.012, 4.406], [-2.521, 7.123, 4.404], [-2.518, 3.561, 4.404], [3.773, 4.451, 4.404], [2.514, 3.56, 4.405], [-1.261, 4.453, 4.404], [-1.261, 8.011, 4.404], [1.256, 5.342, 5.663], [-0.003, 6.231, 5.663], [-0.002, 2.671, 5.662], [-0.004, 9.792, 5.662], [-1.262, 1.782, 5.663], [-1.262, 5.342, 5.664], [2.514, 6.232, 5.662], [-2.521, 6.232, 5.661], [1.255, 1.78, 5.662], [1.255, 8.904, 5.665], [2.514, 2.67, 5.664], [-1.262, 8.903, 5.661], [2.516, 3.562, 6.92], [-0.003, -0.001, 6.922], [2.51, 7.119, 6.923], [1.254, 4.45, 6.92], [-1.266, 4.449, 6.922], [3.774, 4.452, 6.923], [-0.006, 7.121, 6.921], [-2.522, 7.12, 6.921], [-0.006, 3.561, 6.922], [1.256, 0.892, 6.922], [-1.264, 8.013, 6.921], [1.253, 8.011, 6.922], [2.512, 6.229, 8.181], [2.511, 2.668, 8.178], [-0.004, 9.789, 8.181], [-2.523, 6.229, 8.18], [-1.265, 5.344, 8.179], [3.77, 5.346, 8.181], [-1.265, 8.907, 8.179], [-0.006, 2.668, 8.18], [-3.781, 5.343, 8.181], [1.252, 1.785, 8.18], [1.252, 5.346, 8.178], [-0.007, 6.23, 8.181], [-1.266, 7.997, 9.408], [2.514, 3.581, 9.406], [-0.008, 0.019, 9.409], [3.771, 4.434, 9.409], [-2.525, 7.142, 9.409], [-0.007, 3.581, 9.408], [-3.785, 7.992, 9.407], [-1.264, 4.433, 9.408], [-2.524, 3.583, 9.408], [1.252, 7.996, 9.413], [-0.008, 7.144, 9.408], [1.254, 4.432, 9.405], [-1.264, 8.597, 10.32], [3.773, 5.028, 10.325], [-2.522, 6.548, 10.326], [2.517, 2.983, 10.32], [-0.009, 10.103, 10.322], [-0.01, 2.985, 10.324], [-1.26, 5.031, 10.322], [2.512, 6.542, 10.319], [1.254, 8.593, 10.328], [1.251, 1.465, 10.323], [-0.007, 6.543, 10.32], [1.254, 5.025, 10.322], [-0.705, 5.712, 13.88], [2.647, 4.536, 13.876], [-4.051, 6.898, 13.879], [0.13, 2.746, 15.239], [-1.547, 8.686, 15.239], [1.806, 7.493, 15.246], [-4.071, 6.907, 17.155], [-0.717, 5.718, 17.156], [2.64, 4.531, 17.153], [-1.568, 8.689, 18.632], [1.787, 7.499, 18.636], [0.109, 2.752, 18.631], [-4.174, 6.94, 20.804], [-0.817, 5.754, 20.807], [2.54, 4.568, 20.805], [-1.668, 8.728, 22.281], [1.689, 7.54, 22.285], [0.011, 2.792, 22.281]]}, "structure_relaxed_in_r2scan": {"lattice_angstrom": [[5.035, 3.561, 0.0], [-5.035, 7.121, 0.0], [2.401, 1.571, 38.442]], "species": ["Pb", "Pb", "Pb", "Pb", "Pb", "Pb", "H", "H", "H", "H", "H", "H", "H", "H", "H", "H", "H", "H", "C", "C", "C", "C", "C", "C", "C", "C", "C", "C", "C", "C", "C", "C", "C", "C", "C", "C", "C", "C", "C", "C", "C", "C", "C", "C", "C", "C", "C", "C", "C", "C", "C", "C", "C", "C", "C", "C", "C", "C", "C", "C", "C", "C", "C", "C", "C", "C", "C", "C", "C", "C", "C", "C", "C", "C", "C", "C", "C", "C", "C", "C", "C", "C", "C", "C", "C", "C", "C", "C", "C", "C", "C", "C", "C", "C", "C", "C", "C", "C", "C", "C", "C", "C", "C", "C", "C", "C", "C", "C", "C", "C", "C", "C", "C", "C", "C", "C", "C", "C", "C", "C", "C", "C", "C", "C", "C", "C", "C", "C", "C", "C", "C", "C", "C", "C", "C", "C", "C", "C", "C", "C", "C", "C", "C", "C", "C", "C", "C", "C", "C", "C", "C", "C", "C", "C", "C", "C", "C", "C", "C", "C", "C", "C", "C", "C", "C", "C", "C", "C", "C", "C", "C", "C", "C", "C", "C", "C", "C", "C", "C", "C", "C", "C", "C", "C", "C", "C", "C", "C", "C", "C", "C", "C", "C", "C", "C", "C", "C", "C", "C", "C", "C", "C", "C", "C", "C", "C", "C", "C", "C", "C", "H", "H", "H", "H", "H", "H", "H", "H", "H", "H", "H", "H", "Pb", "Pb", "Pb", "Pb", "Pb", "Pb", "Pb", "Pb", "Pb", "Pb", "Pb", "Pb", "Pb", "Pb", "Pb", "Pb", "Pb", "Pb"], "cartesian_positions_angstrom": [[-1.536, 8.93, -14.715], [1.84, 7.746, -14.719], [0.159, 2.996, -14.704], [-0.692, 5.994, -13.262], [2.662, 4.791, -13.27], [-4.073, 7.132, -13.277], [1.256, 4.77, -10.323], [3.778, 4.766, -10.326], [0.001, 3.241, -10.328], [2.516, 6.806, -10.33], [-1.266, 8.333, -10.324], [-2.514, 6.808, -10.33], [1.26, 1.211, -10.328], [2.516, 3.25, -10.335], [1.262, 8.335, -10.324], [-0.001, 6.81, -10.322], [-0.01, 10.366, -10.324], [-1.264, 4.764, -10.328], [1.258, 5.362, -9.405], [-1.259, 1.8, -9.408], [2.518, 6.214, -9.412], [-0.0, 2.652, -9.41], [-3.777, 5.365, -9.406], [2.515, 2.659, -9.415], [-1.266, 8.923, -9.407], [-2.517, 6.215, -9.412], [-0.002, 6.213, -9.406], [1.26, 1.803, -9.408], [-1.26, 5.361, -9.412], [-0.005, 9.773, -9.405], [3.777, 4.448, -8.179], [-0.0, 7.126, -8.178], [2.518, 3.566, -8.181], [1.258, 8.009, -8.178], [1.258, 4.448, -8.177], [-1.259, 4.45, -8.181], [-5.037, 7.125, -8.177], [-0.001, 3.565, -8.18], [-2.517, 3.566, -8.181], [-1.259, 8.008, -8.18], [-2.52, 7.128, -8.182], [-3.78, 8.01, -8.18], [-3.78, 5.342, -6.917], [3.775, 5.342, -6.919], [-0.002, 6.234, -6.919], [-0.0, 2.672, -6.92], [2.514, 2.674, -6.92], [1.258, 1.78, -6.918], [-0.004, 9.792, -6.917], [2.516, 6.232, -6.921], [-1.259, 5.341, -6.918], [-2.519, 6.232, -6.922], [1.256, 5.343, -6.917], [-1.264, 8.902, -6.921], [-3.779, 8.011, -5.662], [1.257, 8.01, -5.662], [-0.003, 7.123, -5.661], [3.776, 4.451, -5.662], [0.002, 3.563, -5.662], [2.518, 3.561, -5.663], [-2.52, 7.122, -5.664], [-0.002, -0.0, -5.661], [-1.259, 4.45, -5.662], [-2.519, 3.562, -5.664], [-1.262, 8.012, -5.664], [1.261, 4.452, -5.662], [-2.521, 6.232, -4.406], [0.0, 6.23, -4.404], [-0.002, 9.791, -4.404], [-3.779, 5.341, -4.405], [-1.259, 1.781, -4.404], [-0.0, 2.67, -4.406], [-1.261, 8.901, -4.406], [2.518, 6.232, -4.406], [2.518, 2.672, -4.405], [-1.261, 5.343, -4.406], [1.259, 1.781, -4.404], [1.26, 5.342, -4.404], [-2.518, 7.121, -3.147], [1.259, 8.011, -3.147], [2.518, 3.561, -3.147], [-3.777, 8.011, -3.147], [0.0, 3.561, -3.147], [3.777, 4.451, -3.147], [0.0, 7.121, -3.147], [-1.259, 4.451, -3.147], [0.0, 0.0, -3.147], [-1.259, 8.011, -3.147], [-2.518, 3.561, -3.147], [1.259, 4.451, -3.147], [-1.259, 8.902, -1.888], [-2.518, 6.231, -1.888], [3.777, 5.341, -1.888], [2.518, 2.67, -1.888], [1.259, 5.341, -1.888], [0.0, 2.67, -1.888], [-3.777, 5.341, -1.888], [0.0, 6.231, -1.888], [1.259, 1.78, -1.888], [0.0, 9.792, -1.888], [-1.259, 5.341, -1.888], [2.518, 6.231, -1.888], [0.0, 0.0, -0.629], [-1.259, 8.011, -0.629], [0.0, 3.561, -0.629], [3.777, 4.451, -0.629], [-2.518, 3.561, -0.629], [1.259, 4.451, -0.629], [-2.518, 7.121, -0.629], [1.259, 8.011, -0.629], [2.518, 3.561, -0.629], [1.259, 0.89, -0.629], [0.0, 7.121, -0.629], [-1.259, 4.451, -0.629], [1.259, 1.78, 0.629], [0.0, 9.792, 0.629], [1.259, 5.341, 0.629], [0.0, 2.67, 0.629], [-1.259, 5.341, 0.629], [2.518, 6.231, 0.629], [-1.259, 8.902, 0.629], [-2.518, 6.231, 0.629], [-1.259, 1.78, 0.629], [2.518, 2.67, 0.629], [-3.777, 5.341, 0.629], [0.0, 6.231, 0.629], [2.518, 3.561, 1.888], [1.259, 0.89, 1.888], [-2.518, 3.561, 1.888], [1.259, 4.451, 1.888], [0.0, 7.121, 1.888], [-1.259, 4.451, 1.888], [0.0, 0.0, 1.888], [-1.259, 8.011, 1.888], [0.0, 3.561, 1.888], [3.777, 4.451, 1.888], [-2.518, 7.121, 1.888], [1.259, 8.011, 1.888], [-1.259, 1.78, 3.147], [2.518, 2.67, 3.147], [-1.259, 5.341, 3.147], [2.518, 6.231, 3.147], [-3.777, 5.341, 3.147], [0.0, 6.231, 3.147], [1.259, 1.78, 3.147], [0.0, 9.792, 3.147], [1.259, 5.341, 3.147], [0.0, 2.67, 3.147], [-1.259, 8.902, 3.147], [-2.518, 6.231, 3.147], [0.002, -0.0, 4.406], [0.001, 3.557, 4.408], [0.001, 7.12, 4.406], [1.259, 4.45, 4.406], [-3.774, 8.011, 4.406], [1.26, 8.011, 4.406], [-2.517, 7.118, 4.408], [-2.516, 3.56, 4.407], [3.778, 4.45, 4.406], [2.519, 3.56, 4.407], [-1.256, 4.45, 4.406], [-1.259, 8.011, 4.407], [1.259, 5.34, 5.667], [0.0, 6.232, 5.667], [0.001, 2.669, 5.668], [0.001, 9.793, 5.666], [-1.258, 1.779, 5.665], [-1.258, 5.339, 5.666], [2.519, 6.23, 5.666], [-2.518, 6.23, 5.668], [1.261, 1.78, 5.666], [1.258, 8.9, 5.667], [2.52, 2.671, 5.667], [-1.258, 8.9, 5.667], [2.519, 3.56, 6.927], [0.003, -0.0, 6.926], [2.522, 7.12, 6.926], [1.26, 4.452, 6.927], [-1.255, 4.452, 6.927], [3.779, 4.452, 6.925], [0.002, 7.12, 6.928], [-2.515, 7.12, 6.927], [0.002, 3.558, 6.927], [1.262, 0.892, 6.927], [-1.257, 8.012, 6.928], [1.262, 8.011, 6.927], [2.52, 6.227, 8.19], [2.52, 2.669, 8.191], [0.002, 9.788, 8.188], [-2.515, 6.228, 8.19], [-1.256, 5.343, 8.191], [3.779, 5.343, 8.189], [-1.257, 8.904, 8.191], [0.002, 2.668, 8.192], [-3.774, 5.344, 8.19], [1.261, 1.784, 8.191], [1.26, 5.343, 8.191], [0.002, 6.231, 8.193], [-1.257, 7.993, 9.425], [2.517, 3.582, 9.422], [0.003, 0.016, 9.421], [3.779, 4.432, 9.421], [-2.514, 7.139, 9.423], [0.004, 3.577, 9.426], [-3.774, 7.992, 9.422], [-1.255, 4.432, 9.422], [-2.513, 3.577, 9.423], [1.265, 7.994, 9.423], [0.004, 7.142, 9.424], [1.259, 4.436, 9.426], [-1.258, 8.584, 10.343], [3.778, 5.022, 10.34], [-2.513, 6.548, 10.342], [2.517, 2.99, 10.341], [0.002, 10.107, 10.34], [0.006, 2.988, 10.346], [-1.257, 5.024, 10.341], [2.522, 6.548, 10.343], [1.263, 8.585, 10.342], [1.262, 1.463, 10.339], [0.004, 6.552, 10.344], [1.26, 5.03, 10.343], [-0.721, 5.715, 13.389], [2.636, 4.527, 13.396], [-4.074, 6.901, 13.389], [0.096, 2.758, 14.852], [-1.577, 8.685, 14.852], [1.777, 7.502, 14.853], [-4.095, 6.909, 16.598], [-0.738, 5.717, 16.6], [2.623, 4.531, 16.604], [-1.619, 8.708, 18.487], [1.731, 7.517, 18.487], [0.057, 2.772, 18.486], [-4.138, 6.928, 20.122], [-0.781, 5.742, 20.116], [2.583, 4.561, 20.118], [-1.656, 8.723, 21.971], [1.711, 7.532, 21.971], [0.033, 2.792, 21.974]]}}, {"contact_face": "(110)", "contact_strains_percent": [0.8, 0.8], "area_angstrom2": 35.9, "formula": "C96H16Pb16", "electron_barrier_eV": 4.96, "hole_barrier_eV": 0.34, "interface_energy_J_per_m2": -0.46, "k_mesh": [6, 6, 1], "largest_force_eV_per_angstrom": 0.112, "relaxation_settled": true, "thickest_mixed_layer_angstrom": 0.0, "contact_atoms": 16, "contact_atoms_over_3.6_angstrom_from_the_semiconductors": 16, "structure_from_the_learned_potential": {"lattice_angstrom": [[5.035, 3.561, 0.0], [-5.035, 3.561, 0.0], [-0.083, 2.479, 34.356]], "species": ["Pb", "Pb", "Pb", "Pb", "H", "H", "H", "H", "H", "H", "H", "H", "C", "C", "C", "C", "C", "C", "C", "C", "C", "C", "C", "C", "C", "C", "C", "C", "C", "C", "C", "C", "C", "C", "C", "C", "C", "C", "C", "C", "C", "C", "C", "C", "C", "C", "C", "C", "C", "C", "C", "C", "C", "C", "C", "C", "C", "C", "C", "C", "C", "C", "C", "C", "C", "C", "C", "C", "C", "C", "C", "C", "C", "C", "C", "C", "C", "C", "C", "C", "C", "C", "C", "C", "C", "C", "C", "C", "C", "C", "C", "C", "C", "C", "C", "C", "C", "C", "C", "C", "C", "C", "C", "C", "C", "C", "C", "C", "H", "H", "H", "H", "H", "H", "H", "H", "Pb", "Pb", "Pb", "Pb", "Pb", "Pb", "Pb", "Pb", "Pb", "Pb", "Pb", "Pb"], "cartesian_positions_angstrom": [[0.236, 6.46, -12.682], [0.236, 2.9, -12.682], [-2.285, 4.672, -11.325], [2.751, 4.672, -11.325], [2.511, 3.253, -7.807], [-1.26, 4.77, -7.803], [-0.004, 3.259, -7.796], [1.258, 1.205, -7.8], [1.26, 4.766, -7.807], [-2.523, 3.254, -7.804], [-1.267, 1.207, -7.804], [0.002, 6.815, -7.804], [2.512, 2.658, -6.89], [-0.005, 2.656, -6.885], [-1.262, 5.367, -6.888], [1.254, 1.806, -6.888], [1.257, 5.366, -6.893], [-2.521, 2.654, -6.891], [-1.263, 1.802, -6.889], [-0.001, 6.217, -6.89], [-3.778, 4.45, -5.662], [-0.001, 0.008, -5.66], [2.517, 3.569, -5.658], [3.776, 4.45, -5.662], [-2.519, 3.568, -5.663], [-1.26, 4.451, -5.663], [1.259, 4.454, -5.664], [0.001, 3.569, -5.658], [0.001, 6.232, -4.405], [2.517, 2.668, -4.402], [1.256, 1.781, -4.402], [-2.52, 2.673, -4.405], [1.259, 5.34, -4.401], [-1.258, 5.34, -4.402], [-1.263, 1.78, -4.403], [-0.004, 2.671, -4.402], [-2.518, 3.561, -3.147], [1.259, 4.451, -3.147], [0.0, 0.0, -3.147], [-1.259, 4.451, -3.147], [0.0, 3.561, -3.147], [-1.259, 0.89, -3.147], [2.518, 3.561, -3.147], [1.259, 0.89, -3.147], [-1.259, 5.341, -1.888], [-2.518, 2.67, -1.888], [1.259, 1.78, -1.888], [0.0, 6.231, -1.888], [1.259, 5.341, -1.888], [0.0, 2.67, -1.888], [-1.259, 1.78, -1.888], [2.518, 2.67, -1.888], [0.0, 0.0, -0.629], [-1.259, 4.451, -0.629], [2.518, 3.561, -0.629], [1.259, 0.89, -0.629], [-2.518, 3.561, -0.629], [1.259, 4.451, -0.629], [0.0, 3.561, -0.629], [-1.259, 0.89, -0.629], [1.259, 1.78, 0.629], [0.0, 6.231, 0.629], [-1.259, 1.78, 0.629], [2.518, 2.67, 0.629], [-1.259, 5.341, 0.629], [-2.518, 2.67, 0.629], [1.259, 5.341, 0.629], [0.0, 2.67, 0.629], [2.518, 3.561, 1.888], [1.259, 0.89, 1.888], [0.0, 3.561, 1.888], [-1.259, 0.89, 1.888], [0.0, 0.0, 1.888], [-1.259, 4.451, 1.888], [-2.518, 3.561, 1.888], [1.259, 4.451, 1.888], [-1.259, 1.78, 3.147], [2.518, 2.67, 3.147], [1.259, 5.341, 3.147], [0.0, 2.67, 3.147], [1.259, 1.78, 3.147], [0.0, 6.231, 3.147], [-1.259, 5.341, 3.147], [-2.518, 2.67, 3.147], [3.78, 4.449, 4.404], [0.006, -0.002, 4.404], [2.519, 3.559, 4.405], [-3.772, 4.452, 4.406], [1.258, 4.451, 4.404], [-2.515, 3.558, 4.402], [-1.257, 4.451, 4.404], [0.001, 3.558, 4.405], [0.003, 6.229, 5.664], [-1.256, 1.784, 5.665], [2.517, 2.667, 5.663], [-2.513, 2.668, 5.662], [1.262, 5.346, 5.664], [1.258, 1.781, 5.667], [0.002, 2.666, 5.663], [-1.257, 5.343, 5.666], [0.004, 0.02, 6.895], [-3.772, 4.432, 6.899], [2.521, 3.58, 6.893], [3.78, 4.429, 6.893], [1.261, 4.432, 6.892], [-1.256, 4.428, 6.893], [0.004, 3.578, 6.894], [-2.514, 3.578, 6.895], [1.27, 1.466, 7.815], [-1.247, 1.468, 7.805], [0.005, 6.548, 7.813], [0.006, 2.985, 7.812], [2.525, 2.982, 7.806], [1.258, 5.029, 7.806], [-2.516, 2.98, 7.809], [-1.251, 5.021, 7.81], [0.155, 1.709, 11.356], [0.155, 5.27, 11.356], [2.674, 3.5, 12.718], [-2.362, 3.5, 12.718], [0.158, 1.73, 14.63], [0.158, 5.291, 14.63], [-2.36, 3.515, 16.11], [2.676, 3.515, 16.11], [0.157, 1.798, 18.28], [0.157, 5.358, 18.28], [-2.362, 3.583, 19.757], [2.674, 3.583, 19.757]]}, "structure_relaxed_in_r2scan": {"lattice_angstrom": [[5.035, 3.561, 0.0], [-5.035, 3.561, 0.0], [-0.103, 3.007, 33.287]], "species": ["Pb", "Pb", "Pb", "Pb", "H", "H", "H", "H", "H", "H", "H", "H", "C", "C", "C", "C", "C", "C", "C", "C", "C", "C", "C", "C", "C", "C", "C", "C", "C", "C", "C", "C", "C", "C", "C", "C", "C", "C", "C", "C", "C", "C", "C", "C", "C", "C", "C", "C", "C", "C", "C", "C", "C", "C", "C", "C", "C", "C", "C", "C", "C", "C", "C", "C", "C", "C", "C", "C", "C", "C", "C", "C", "C", "C", "C", "C", "C", "C", "C", "C", "C", "C", "C", "C", "C", "C", "C", "C", "C", "C", "C", "C", "C", "C", "C", "C", "C", "C", "C", "C", "C", "C", "C", "C", "C", "C", "C", "C", "H", "H", "H", "H", "H", "H", "H", "H", "Pb", "Pb", "Pb", "Pb", "Pb", "Pb", "Pb", "Pb", "Pb", "Pb", "Pb", "Pb"], "cartesian_positions_angstrom": [[0.23, 6.426, -12.326], [0.229, 2.909, -12.328], [-2.326, 4.873, -10.799], [2.787, 4.87, -10.8], [2.513, 3.248, -7.817], [-1.262, 4.768, -7.814], [-0.004, 3.242, -7.821], [1.257, 1.211, -7.819], [1.254, 4.769, -7.817], [-2.522, 3.249, -7.818], [-1.264, 1.208, -7.814], [-0.005, 6.801, -7.82], [2.515, 2.654, -6.899], [-0.002, 2.653, -6.901], [-1.263, 5.363, -6.898], [1.257, 1.802, -6.9], [1.256, 5.362, -6.899], [-2.521, 2.654, -6.901], [-1.262, 1.802, -6.897], [-0.004, 6.213, -6.9], [-3.777, 4.451, -5.669], [-0.0, 0.004, -5.668], [2.517, 3.565, -5.668], [3.776, 4.449, -5.668], [-2.519, 3.565, -5.668], [-1.26, 4.45, -5.668], [1.258, 4.45, -5.668], [-0.001, 3.565, -5.67], [-0.0, 6.231, -4.407], [2.518, 2.672, -4.406], [1.259, 1.78, -4.406], [-2.516, 2.672, -4.406], [1.26, 5.342, -4.404], [-1.26, 5.341, -4.405], [-1.258, 1.781, -4.406], [0.001, 2.673, -4.407], [-2.518, 3.561, -3.147], [1.259, 4.451, -3.147], [0.0, 0.0, -3.147], [-1.259, 4.451, -3.147], [0.0, 3.561, -3.147], [-1.259, 0.89, -3.147], [2.518, 3.561, -3.147], [1.259, 0.89, -3.147], [-1.259, 5.341, -1.888], [-2.518, 2.67, -1.888], [1.259, 1.78, -1.888], [0.0, 6.231, -1.888], [1.259, 5.341, -1.888], [0.0, 2.67, -1.888], [-1.259, 1.78, -1.888], [2.518, 2.67, -1.888], [0.0, 0.0, -0.629], [-1.259, 4.451, -0.629], [2.518, 3.561, -0.629], [1.259, 0.89, -0.629], [-2.518, 3.561, -0.629], [1.259, 4.451, -0.629], [0.0, 3.561, -0.629], [-1.259, 0.89, -0.629], [1.259, 1.78, 0.629], [0.0, 6.231, 0.629], [-1.259, 1.78, 0.629], [2.518, 2.67, 0.629], [-1.259, 5.341, 0.629], [-2.518, 2.67, 0.629], [1.259, 5.341, 0.629], [0.0, 2.67, 0.629], [2.518, 3.561, 1.888], [1.259, 0.89, 1.888], [0.0, 3.561, 1.888], [-1.259, 0.89, 1.888], [0.0, 0.0, 1.888], [-1.259, 4.451, 1.888], [-2.518, 3.561, 1.888], [1.259, 4.451, 1.888], [-1.259, 1.78, 3.147], [2.518, 2.67, 3.147], [1.259, 5.341, 3.147], [0.0, 2.67, 3.147], [1.259, 1.78, 3.147], [0.0, 6.231, 3.147], [-1.259, 5.341, 3.147], [-2.518, 2.67, 3.147], [3.774, 4.45, 4.404], [-0.002, 0.001, 4.405], [2.516, 3.56, 4.406], [-3.778, 4.45, 4.406], [1.257, 4.45, 4.404], [-2.518, 3.561, 4.405], [-1.261, 4.452, 4.406], [-0.002, 3.561, 4.406], [0.001, 6.228, 5.666], [-1.26, 1.783, 5.665], [2.517, 2.668, 5.667], [-2.518, 2.668, 5.666], [1.259, 5.343, 5.666], [1.258, 1.784, 5.666], [-0.002, 2.668, 5.668], [-1.259, 5.345, 5.666], [0.004, 0.019, 6.896], [-3.774, 4.432, 6.896], [2.521, 3.581, 6.897], [3.781, 4.432, 6.895], [1.261, 4.43, 6.895], [-1.256, 4.433, 6.897], [0.002, 3.58, 6.898], [-2.514, 3.582, 6.896], [1.262, 1.466, 7.812], [-1.254, 1.464, 7.812], [0.004, 6.547, 7.814], [0.001, 2.987, 7.816], [2.521, 2.987, 7.813], [1.262, 5.025, 7.812], [-2.516, 2.988, 7.812], [-1.254, 5.028, 7.814], [0.134, 1.322, 11.178], [0.132, 4.91, 11.188], [2.644, 3.29, 12.695], [-2.383, 3.289, 12.695], [0.129, 1.518, 14.246], [0.127, 5.082, 14.26], [-2.386, 3.557, 15.958], [2.641, 3.559, 15.957], [0.127, 1.981, 17.701], [0.126, 5.553, 17.699], [-2.373, 4.078, 19.43], [2.626, 4.079, 19.43]]}}], "notes_on_the_results": {"notes": ["at hole barriers under 0.59 eV the Fermi level is inside r²SCAN's own valence band, whose holes may hold the barrier up"]}, "run_times": ["structure search with the learned potential PET-MAD, 3 runs (128 to 240 atoms): 1,106 to 2,063 s each on 16 vCPUs (AMD EPYC).", "r²SCAN relaxation in our DFT code, 3 runs (128 to 240 atoms): 162 to 695 s each on 16 vCPUs (AMD EPYC).", "r²SCAN single point in our DFT code, 3 runs (128 to 240 atoms): 196 to 813 s each on 16 vCPUs (AMD EPYC, Intel Xeon)."]}